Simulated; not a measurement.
{"material": "AlN with Mg on 8.33% of the cation sites and Ge on 8.33% of the cation sites, stress-free", "series": ["AlN with 4 Mg on cation sites and 4 X on cation sites, in a cell of 48 formula units, stress-free: the element X changes", "AlN with 4 X on cation sites and 4 Ge on cation sites, in a cell of 48 formula units, stress-free: the element X changes", "AlN with n Mg on cation sites and n Ge on cation sites, in a cell of 48 formula units, stress-free: the number n changes"], "method": "Plane-wave PAW DFT in our DFT code, with static nuclei, in a neutral periodic cell of 48 formula units, Al40Mg4Ge4N48. Structures were searched with the learned potential PET-MAD, which also proposed the steps, and relaxed on r²SCAN+rVV10's forces at the k-point (¼, ¼, ¼). Values in r²SCAN, PBEsol and LDA are each relaxed again in that functional, on its own lattice, and HSE06's are single points on the r²SCAN+rVV10 structures. Energies, gaps and charges are taken on four k-points that include Γ, after a search for lower electronic states, which also tries spin in the main method, and in the others if the gap is narrow. A gap is between the last filled and the first empty level there, a defect's included. The smooth cutoff is centred at 570 eV, or 510 eV in HSE06. The cell's size and c/a are free, and it keeps its hexagonal or cubic shape. The cations are in one fixed quasi-random arrangement. Coordinations are Hoppe's effective ones, with their weighted bond lengths. The layered structure is the wurtzite's own cell, relaxed with each column's mean buckling held at zero, so it needn't be a minimum. Rock salt and zinc blende have a quasi-random arrangement of their own. Two cells' levels are lined up by the mean electrostatic potential at their N atoms. There is no vibrational, surface or interface energy.", "known_errors": ["The checks against measurements give mean differences, for r²SCAN+rVV10 unless another method is named. Our marks were set beforehand. A value's is in brackets, and changes between compositions or stresses have to be within 50% of their size, with 80% going the right way.", "The lattice constant a, against AlScN and GaScN films: 0.8% off on 13 values (mark 1%); the changes are 31% off; 9 of 9 go the right way. This met our marks.", "The ratio c/a, against AlScN, AlBN, GaScN and ZnMgO films: 0.9% off on 20 values (mark 1.5%); the changes are 33% off; 12 of 12 go the right way. This met our marks.", "The HSE06 gap, against AlScN, AlBN, AlYN and ZnMgO films: 12% off on 13 values (mark 10%); the changes are 39% off; 7 of 8 go the right way. This missed our marks.", "The dopant's share past which rock salt is lower than wurtzite, against where it first appears in films: 33% off on 4 values (mark 25%). This missed our marks. It's 49% against 35 to 40% in AlScN, 37% against 58% in ZnMgO, and 19% against 30% in AlCrN.", "Other dopants weren't checked, nor the effects of vacancies or strain.", "VASP's r²SCAN+rVV10 differs by 1% on 7 energies (of 339 meV per formula unit on average).", "In undoped crystals, on 33 energies (of 350 meV per formula unit on average), the differences from the RPA are 3% for r²SCAN+rVV10, 5% for r²SCAN, 9% for PBEsol, 6% for LDA and 4% for HSE06.", "A doped cell's stress-free phases are searched twice, the second time harder. So a lower form may remain.", "Another quasi-random arrangement of the dopants changed 36 energies between phases by 5% on average, and 27 meV per formula unit at most."], "energy_over_the_wurtzite_phase_meV_per_formula_unit": {"layered hexagonal (held flat)": {"r²SCAN+rVV10": 224.3, "r²SCAN": 234.7, "PBEsol": 191.9, "LDA": 188.9, "HSE06": 223.9, "methods_agree_on_the_sign": "yes"}, "rock salt": {"r²SCAN+rVV10": 309.1, "r²SCAN": 351.9, "PBEsol": 223.3, "LDA": 208.7, "HSE06": 308.3, "methods_agree_on_the_sign": "yes"}, "zinc blende": {"r²SCAN+rVV10": 27.3, "r²SCAN": 27.6, "PBEsol": 25.3, "LDA": 25.5, "HSE06": 31.4, "methods_agree_on_the_sign": "yes"}}, "lowest_of_these": {"r²SCAN+rVV10": "wurtzite", "r²SCAN": "wurtzite", "PBEsol": "wurtzite", "LDA": "wurtzite", "HSE06": "wurtzite"}, "changes": {"from": "AlN, stress-free", "the layered hexagonal (held flat) phase's energy over the wurtzite phase's, in meV per formula unit": {"r²SCAN+rVV10": 6.9, "r²SCAN": 7.3, "PBEsol": 7.2, "LDA": 7.7, "HSE06": 8.0, "methods_agree_on_the_sign": "yes"}, "the rock salt phase's energy over the wurtzite phase's, in meV per formula unit": {"r²SCAN+rVV10": 8.2, "r²SCAN": 9.7, "PBEsol": 14.6, "LDA": 14.7, "HSE06": 17.9, "methods_agree_on_the_sign": "yes"}, "the zinc blende phase's energy over the wurtzite phase's, in meV per formula unit": {"r²SCAN+rVV10": -20.6, "r²SCAN": -20.7, "PBEsol": -19.2, "LDA": -19.6, "HSE06": -20.9, "methods_agree_on_the_sign": "yes"}, "the wurtzite phase's gap, in eV": {"r²SCAN+rVV10": -1.35, "r²SCAN": -1.36, "PBEsol": -1.2, "LDA": -1.3, "HSE06": -1.22, "methods_agree_on_the_sign": "yes"}, "the wurtzite phase's last filled and first empty levels, in eV": {"HSE06": [0.51, -0.7]}}, "phases": {"wurtzite": {"search": "PET-MAD relaxed 51 starts, of which 51 kept this phase, and r²SCAN+rVV10 refined 2.", "r²SCAN+rVV10": {"a_A": 3.125, "c_A": 5.01, "c_over_a": 1.603, "mean_u": 0.3815, "least_and_most_buckling_of_a_column_A": [0.51, 0.64], "volume_per_cation_site_A3": 21.19, "by_element": {"Al": {"coordination": 3.9, "bond_A": 1.888, "bader_charge_e": 2.5}, "Mg": {"coordination": 4.0, "bond_A": 2.031, "bader_charge_e": 1.69}, "Ge": {"coordination": 4.0, "bond_A": 1.878, "bader_charge_e": 2.06}, "N": {"coordination": 3.9, "bond_A": 1.895, "bader_charge_e": -2.4}}}, "r²SCAN": {"a_A": 3.129, "c_A": 5.017}, "PBEsol": {"a_A": 3.135, "c_A": 5.021}, "LDA": {"a_A": 3.109, "c_A": 4.98}, "gap_eV": {"r²SCAN+rVV10": 3.54, "r²SCAN": 3.54, "PBEsol": 2.91, "LDA": 3.12, "HSE06": 4.41}}, "layered hexagonal (held flat)": {"r²SCAN+rVV10": {"a_A": 3.31, "c_A": 4.178, "c_over_a": 1.262, "mean_u": 0.5, "least_and_most_buckling_of_a_column_A": [0.0, 0.0], "volume_per_cation_site_A3": 19.82, "by_element": {"Al": {"coordination": 4.6, "bond_A": 1.947, "bader_charge_e": 2.52}, "Mg": {"coordination": 4.8, "bond_A": 2.062, "bader_charge_e": 1.71}, "Ge": {"coordination": 4.7, "bond_A": 1.929, "bader_charge_e": 2.16}, "N": {"coordination": 4.6, "bond_A": 1.953, "bader_charge_e": -2.43}}}, "r²SCAN": {"a_A": 3.313, "c_A": 4.185}, "PBEsol": {"a_A": 3.322, "c_A": 4.186}, "LDA": {"a_A": 3.296, "c_A": 4.147}, "gap_eV": {"r²SCAN+rVV10": 2.89, "r²SCAN": 2.89, "PBEsol": 2.3, "LDA": 2.42, "HSE06": 3.72}, "last_filled_and_first_empty_levels'_shifts_from_the_wurtzite_phase_eV": {"HSE06": [0.82, 0.14]}}, "rock salt": {"search": "PET-MAD relaxed 51 starts, of which 51 kept this phase, and r²SCAN+rVV10 refined 2.", "r²SCAN+rVV10": {"a_A": 4.066, "volume_per_cation_site_A3": 16.8, "by_element": {"Al": {"coordination": 6.0, "bond_A": 2.025, "bader_charge_e": 2.54}, "Ge": {"coordination": 5.9, "bond_A": 2.006, "bader_charge_e": 2.19}, "Mg": {"coordination": 6.0, "bond_A": 2.111, "bader_charge_e": 1.72}, "N": {"coordination": 5.9, "bond_A": 2.029, "bader_charge_e": -2.44}}}, "r²SCAN": {"a_A": 4.071}, "PBEsol": {"a_A": 4.077}, "LDA": {"a_A": 4.042}, "gap_eV": {"r²SCAN+rVV10": 3.44, "r²SCAN": 3.42, "PBEsol": 2.72, "LDA": 2.81, "HSE06": 4.21}, "last_filled_and_first_empty_levels'_shifts_from_the_wurtzite_phase_eV": {"HSE06": [0.45, 0.25]}}, "zinc blende": {"search": "PET-MAD relaxed 51 starts, of which 51 kept this phase, and r²SCAN+rVV10 refined 2.", "r²SCAN+rVV10": {"a_A": 4.395, "volume_per_cation_site_A3": 21.22, "by_element": {"Al": {"coordination": 4.0, "bond_A": 1.891, "bader_charge_e": 2.49}, "Ge": {"coordination": 4.0, "bond_A": 1.876, "bader_charge_e": 2.04}, "Mg": {"coordination": 4.0, "bond_A": 2.032, "bader_charge_e": 1.69}, "N": {"coordination": 3.9, "bond_A": 1.897, "bader_charge_e": -2.39}}}, "r²SCAN": {"a_A": 4.4}, "PBEsol": {"a_A": 4.407}, "LDA": {"a_A": 4.371}, "gap_eV": {"r²SCAN+rVV10": 2.95, "r²SCAN": 2.99, "PBEsol": 2.34, "LDA": 2.37, "HSE06": 3.65}, "last_filled_and_first_empty_levels'_shifts_from_the_wurtzite_phase_eV": {"HSE06": [0.28, -0.48]}}}, "r²SCAN+rVV10_structure_of_the_wurtzite_phase": {"cell_A": [[9.375, 0.0, 0.0], [0.0, 10.825, 0.0], [0.0, 0.0, 10.021]], "fractional_positions": {"Al": "0.9994 0.9989 0.9979; 0.1671 0.2485 0.9975; 0.0021 0.1651 0.2496; 0.1651 0.4125 0.2495; 0.0007 0.9992 0.5006; 0.1675 0.2475 0.5017; 0.9992 0.1664 0.7498; 0.1651 0.4138 0.7494; 0.0012 0.4998 0.9949; 0.1675 0.7506 0.9960; 0.9995 0.6667 0.2530; 0.1658 0.9199 0.2507; 0.9997 0.5018 0.5051; 0.1592 0.7545 0.5039; 0.0001 0.6680 0.7503; 0.1651 0.9182 0.7516; 0.3338 0.9984 0.9961; 0.5010 0.2512 0.9992; 0.3332 0.1668 0.2493; 0.4984 0.4129 0.2473; 0.4979 0.2464 0.5019; 0.3347 0.1632 0.7506; 0.3327 0.5002 0.9993; 0.4983 0.7489 0.9928; 0.5024 0.9224 0.2523; 0.5045 0.7548 0.5045; 0.4994 0.9169 0.7516; 0.8321 0.2512 0.9940; 0.6643 0.1646 0.2518; 0.6664 0.9990 0.5013; 0.8332 0.2460 0.5026; 0.6650 0.1667 0.7495; 0.8338 0.4173 0.7501; 0.6664 0.5003 0.9937; 0.8349 0.7510 0.9941; 0.8323 0.9214 0.2532; 0.6675 0.5002 0.5052; 0.8363 0.7529 0.5040; 0.6694 0.6685 0.7491; 0.8354 0.9172 0.7501", "Mg": "0.3326 0.0006 0.5004; 0.5013 0.4137 0.7516; 0.3326 0.6697 0.7504; 0.6674 0.0008 0.9954", "Ge": "0.3312 0.6659 0.2492; 0.3313 0.4965 0.5032; 0.8361 0.4147 0.2515; 0.6698 0.6683 0.2530", "N": "0.9985 0.0004 0.1893; 0.1652 0.2506 0.1882; 0.9997 0.1678 0.4387; 0.1640 0.4183 0.4383; 0.9995 0.0030 0.6896; 0.1653 0.2485 0.6911; 0.9992 0.1673 0.9409; 0.1671 0.4162 0.9412; 0.9983 0.4993 0.1905; 0.1671 0.7479 0.1916; 0.9976 0.6638 0.4396; 0.1551 0.9111 0.4341; 0.0001 0.4995 0.6920; 0.1543 0.7563 0.6878; 0.0012 0.6648 0.9426; 0.1649 0.9163 0.9440; 0.3335 0.9991 0.1905; 0.5011 0.2499 0.1913; 0.3317 0.1795 0.4337; 0.5003 0.4202 0.4387; 0.3313 0.9981 0.7034; 0.4990 0.2383 0.6856; 0.3337 0.1678 0.9431; 0.4987 0.4194 0.9575; 0.3307 0.5007 0.1954; 0.5015 0.7460 0.1917; 0.3330 0.6654 0.4393; 0.5101 0.9107 0.4361; 0.3223 0.4947 0.6816; 0.5125 0.7537 0.6867; 0.3317 0.6645 0.9554; 0.4908 0.9094 0.9395; 0.6684 0.0011 0.2001; 0.8331 0.2531 0.1899; 0.6675 0.1685 0.4405; 0.8339 0.4159 0.4383; 0.6692 0.0001 0.6921; 0.8342 0.2519 0.6898; 0.6668 0.1796 0.9361; 0.8349 0.4190 0.9415; 0.6704 0.5015 0.1925; 0.8321 0.7495 0.1907; 0.6692 0.6650 0.4380; 0.8343 0.9163 0.4422; 0.6785 0.5058 0.6875; 0.8350 0.7501 0.6906; 0.6679 0.6664 0.9419; 0.8452 0.9105 0.9362"}}, "run_times": ["one phase's search with PET-MAD, and its r²SCAN+rVV10 relaxations in our DFT code, 6 runs (96 atoms): 78 to 180 s each on 8 vCPUs (AMD EPYC, AMD EPYC 9755, Intel Xeon).", "one route's r²SCAN+rVV10 relaxations and elastic bands in our DFT code, with starts and steps from PET-MAD (96 atoms): 737 s on 8 vCPUs (AMD EPYC 9755).", "r²SCAN+rVV10 single points in our DFT code, with a search for lower electronic states and Bader charges (96 atoms): 505 s on 8 vCPUs (AMD EPYC 9755).", "the phases, bands and saddle relaxed again in r²SCAN, in our DFT code, with steps from PET-MAD (96 atoms): 376 s on 8 vCPUs (AMD EPYC 9755).", "r²SCAN single points in our DFT code, with a search for lower electronic states (96 atoms): 128 s on 8 vCPUs (AMD EPYC 9755).", "the phases, bands and saddle relaxed again in PBEsol, in our DFT code, with steps from PET-MAD (96 atoms): 318 s on 8 vCPUs (AMD EPYC 9755).", "PBEsol single points in our DFT code, with a search for lower electronic states (96 atoms): 60 s on 8 vCPUs (AMD EPYC 9755).", "the phases, bands and saddle relaxed again in LDA, in our DFT code, with steps from PET-MAD (96 atoms): 218 s on 8 vCPUs (AMD EPYC 9755).", "LDA single points in our DFT code, with a search for lower electronic states (96 atoms): 65 s on 8 vCPUs (AMD EPYC 9755).", "HSE06 single points in our DFT code, with a search for lower electronic states (96 atoms): 31 s on one H100."]}